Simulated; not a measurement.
{"formula": "HgP2", "space_group": "R3m", "property": "relaxed structure and formation energy", "method": {"name": "r²SCAN+rVV10", "program": "our DFT code", "known_error": "On layered crystals in our tests, it missed measured formation enthalpies by 0.08 eV per atom and volumes by 1.9% on average. Its competing phases and elements may have used one too. Put on one zero, their energies agreed within 0.13 meV per atom in nine of ten, but about one magnetic run in fifty ended in another state."}, "notes": ["A learned potential took the relaxation's first steps, and DFT finished it. No distortion of lower symmetry was looked for, except any that an order of spins or orbitals brings, so the crystal may be unstable against one.", "The values with spin–orbit coupling rest on a further run, with no atom moved. All the others leave it out. In our tests on six compounds, our DFT code and VASP differed by 0.01 eV per atom on average in the coupling's effect on the formation energy.", "The hull is built from a list of measured and predicted phases of these elements, in the same method. Most of those were relaxed by a learned potential and then loosely by DFT, which in a few left the potential's cell as it was.", "A label such as P1 counts that element's sites, in the structure's order.", "Without spin–orbit coupling, a narrow gap in r²SCAN+rVV10 of a compound of Sb, Te, Hg or Tl can be too wide as well as too narrow."], "values": {"formation_energy_eV_per_atom": 0.041, "energy_above_hull_meV_per_atom": 41, "cohesive_energy_eV_per_atom": 2.57, "band_gap_eV": 0.71, "gap_is_direct": false, "least_direct_gap_eV": 0.93, "density_g_per_cm3": 6.4, "volume_Å3_per_atom": 22.71, "magnetic_order": "none", "formation_energy_with_spin_orbit_eV_per_atom": 0.058, "band_gap_with_spin_orbit_eV": 0.65, "least_direct_gap_with_spin_orbit_eV": 0.86, "dimensions_of_bonding": 2, "is_polar": true, "nearest_neighbours_Å": {"P–P": 2.25, "Hg–Hg": 3.26}, "neighbours": {"Hg": "6 Hg at 3.26 Å", "P1": "3 P at 2.25 Å", "P2": "3 P at 2.25 Å"}, "lowest_mixture_of_other_formulas": [{"formula": "P", "share_of_atoms": 0.667}, {"formula": "Hg", "share_of_atoms": 0.333}], "energy_above_that_mixture_meV_per_atom": 41}, "structure": {"cell": {"a": 3.263, "c": 22.164}, "sites": [["Hg", "3a", 0, 0, 0], ["P", "3a", 0, 0, 0.1975], ["P", "3a", 0, 0, 0.4753]], "relaxed_in": "r²SCAN+rVV10", "before_relaxation": {"source": "a calculated one from the Alexandria database", "space_group": "R3m", "cell": {"a": 3.291, "c": 23.381}, "sites": [["Hg", "3a", 0, 0, 0], ["P", "3a", 0, 0, 0.1985], ["P", "3a", 0, 0, 0.4789]]}}, "notes_on_the_results": {"notes": ["The strongest bonds, judged by their lengths, form layers, and the shortest contact between those is Hg–P at 3.55 Å.", "The formation energy is relative to solid Hg and black P (measured enthalpies start from red P or else from white P, which lies higher).", "Another structure of this formula, one built by analogy with a form of CdP₂, in space group Pna2_1, lies 37 meV per atom below the crystal. That structure has a formation energy of 0.003 eV per atom and 22.7 Å³ per atom, and is listed with 12 atoms in its primitive cell. On its own mesh of k-points, that structure's gap is 1.5 eV in r²SCAN+rVV10.", "No moments survive from a start with parallel spins.", "The band gap is indirect, from a point near k = (0.37, 0.23, 1.13) to a point near k = (0.35, 0, 1.24). The least direct gap lies at the zone-boundary point k = (0, 0.5, 1). Here k is in the reciprocal axes of the conventional cell."]}, "run_times": {"relaxation_and_ground_state": ["The learned potential PET-MAD, first guess at the structure, which DFT may not use (3 atoms): 15 s on 4 vCPUs (AMD EPYC).", "Our DFT code, r²SCAN+rVV10 single point, 3 runs (3 atoms): from 5 s (121 k-points, spin-polarised) to 8 s (784 k-points) on 4 vCPUs (AMD EPYC), summing to 19 s.", "Our DFT code, r²SCAN+rVV10 relaxation, 2 runs (3 atoms): 10 s (338 k-points, 6 steps) and 11 s (722 k-points, 5 steps) on 4 vCPUs (AMD EPYC).", "Our DFT code, r²SCAN+rVV10 single point with band energies, 3 runs (3 atoms, 432 k-points): from 6 s (bands at 15 k-points) to 10 s (bands at 210 k-points) on 4 vCPUs (AMD EPYC), summing to 23 s.", "Our DFT code, r²SCAN+rVV10+SOC single point with band energies (3 atoms, 256 k-points, bands at 10 k-points): 9 s on 4 vCPUs (AMD EPYC).", "Together these used 5.8 vCPU-minutes."]}}